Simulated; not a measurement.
{"series": "Guests put into the same voids of amorphous Ru₇₂B₂₈, in which only the guest changes", "guest": "Ga", "host": "amorphous Ru₇₂B₂₈", "what": "One extra Ga atom, put in turn into each cell's roomiest void and the roomiest that lies 4.5 Å or more from that, and the lowest way that was found out of the place in which it comes to rest. That can be the site of a host atom, which it has pushed away. These are single hops, often uphill or with neighbours moving too, and not a path across the film.", "method": "Plane-wave PAW DFT in our DFT code, in neutral cells at the host's own lattice, with a Gaussian smearing of 0.1 eV and no vibrational terms. r²SCAN relaxed the atoms to about 0.025 eV/Å, and ran climbing-image elastic bands to 0.06, at the one k-point (¼, ¼, ¼) and without the program's default test that a top has only one unstable direction. Its energies are single points with a search for lower electronic states, on a shifted 2×2×2 mesh, with a smooth cutoff centred on 510 eV, and are extrapolated to no smearing. PBEsol and RPBE have the same structures, scaled to the host's volume in that functional, with no relaxation or search of their own, so a very low barrier can come out negative. They start from r²SCAN's state, or for a foreign guest from V to Ni afresh, with a moment on it.", "search": "The learned potential PET-MAD-S 1.6 let the guest fall, up to six times, to any lower state that it found within 2 Å or behind a barrier under 0.3 eV. It then pulled it in up to 16 directions until it rested in a well 2 Å or more away, and relaxed up to six of those paths. r²SCAN ran up to four of the lowest. From r²SCAN's start, another learned potential then made bands to up to 32 points around the guest, and r²SCAN ran up to three of the lowest. Where r²SCAN met a lower start, both searches proposed again from there, for up to six rounds in all. r²SCAN's lowest band from the last start that moves the guest 1.8 Å or more is given, with any that ends in a well preferred.", "definitions": "The solution energy is the cell's with the guest, less the host's and that of an atom of the guest's element. Where the host relaxed to a lower state once the guest was taken out, that state is the reference (host_settled_by_eV). The barrier is the path's top over its start, and the top over the element is the sum of those two. Any settling of the glass along the path counts in its top and end. An element's reference is its crystal, relaxed in each functional: orthorhombic (α) Ga. A rate is (kT/h) exp(−barrier/kT), with that prefactor assumed, for a guest that is already at the start. It ignores the hop back, and so is no rate of diffusion. Neighbours lie within 0.45 Å of the sum of the two covalent radii. Charges and volumes are Bader's, and are null where the program warned of unstable basins at or beside the guest, and for Be, whose charges proved erratic. Moments are Hirshfeld's, and in a host that is otherwise no magnet a small one on the cell alone may be an artefact. atoms_near lists those within 3.6 Å of the guest, by their x, y and z from it in Å. band is at the one k-point, and gives each image's distance of the guest from its start in Å, and its energy in eV. Of the other bands, an unfinished one was usually stopped as too high, so its top is no saddle, and one to no well ends under 0.05 eV below its top. band's_warnings are the program's own codes. estimated_change_at_a_relaxed_volume_eV comes from the pressures and the bulk modulus, and isn't included in any value.", "lab_check": "This missed its check. In 16 scored cases in Pd–Cu–Si and Fe–Ni–B glasses, the main method's mean barrier was on average 58% from the measured activation energy of diffusion (as tabulated by Faupel et al., Rev. Mod. Phys., 2003), and too low in all, where our mark was 25%. So these single hops' barriers and rates shouldn't be taken for those of long-range diffusion. Changes between guests in one glass were off by a mean of 0.84 eV, or 95% of their measured size, and 29 of the 45 over 0.3 eV had the right sign. No solution energy was checked.", "known_errors": "Sites differ, so in nitrides and carbides a case's mean solution energy has a standard error of about 0.24 eV (34% of its typical size), and its mean barrier one of 0.23 eV (18%). In other hosts those are 0.16 eV (26%) and 0.18 eV (16%). A missed path leaves a barrier too high, and a missed site leaves a solution energy too high and usually its barrier too low. A settling of the glass that no run exposed counts as binding, and leaves a solution energy too low. The later rounds of the search lowered the first round's top by over 0.1 eV in 161 of 791 voids. In 5% of hops the motion across the top is chiefly the host's, so the barrier of the guest's own step may differ. In 15 cases, a search twice as hard from another seed moved 90 solution energies by a mean of 0.24 eV (31% of their mean size): 22 down and 14 up by over 0.1 eV, and at worst by 2.0. It moved 88 barriers by a mean of 0.29 eV (22% of their mean size): 22 down and 24 up by over 0.1 eV, and at worst by 2.5. It moved those 15 cases' mean barriers by a mean of 0.16 eV (12% of their mean size). Going from the one k-point to the mesh moved 1309 barriers of voids and vacancies by a mean of 0.05 eV (5% of their mean size), and a 3×3×3 mesh then moved 16 voids' barriers by a mean of 0.02 eV (1% of their mean size). VASP's r²SCAN, on the same structures, differed from 23 barriers by a mean of 0.005 eV (0.5% of their mean size). The test of a top's order left 13 voids' barriers unchanged, 12 of them in metallic glasses. Three more, in trial cells of nitrides, gave no comparison, as the repeat found a lower start. No larger cell was tried.", "the_host": {"cells": "3 periodic cells with no surface, chosen from four or five for a low energy and no strong Bragg peak, though so small a cell can be partly ordered or demixed. Learned potentials quenched them from the melt (NEP89, under 1 GPa, at about 10, 40 and 600 K/ps). The learned PET-MAD-S 1.6 annealed each briefly and kept whichever of 270 or more local disturbances, swaps of unlike atoms among them, lowered it, and r²SCAN relaxed it to about zero stress. Such a glass can still settle further, and a deposited film can be more porous, less pure or crystalline.", "atoms_in_a_cell": {"B": 30, "Ru": 78}, "in_r²SCAN_without_spin": {"density_g_cm3": 10.73, "one_cell's_rough_bulk_modulus_GPa": 310, "states_at_the_Fermi_level_per_eV_and_atom": 0.76, "mean_Bader_charges_e": {"B": -0.12, "Ru": 0.05}}}, "over_the_voids": {"solution_energy_eV": {"count": 6, "mean": {"r²SCAN": 0.1, "PBEsol": 0.17, "RPBE": 0.2}, "r²SCAN's_range": [-0.44, 0.49], "r²SCAN's_standard_error": 0.13, "methods'_agreement_beyond_0.05_eV": {"on_each_member's_sign": {"agree": 5, "disagree": 0, "too_close_to_tell": 1}, "on_each_pair's_order": {"agree": 12, "disagree": 1, "too_close_to_tell": 2}}}, "barrier_eV": {"count": 6, "mean": {"r²SCAN": 1.63, "PBEsol": 1.62, "RPBE": 1.53}, "r²SCAN's_range": [0.99, 3.15], "r²SCAN's_standard_error": 0.33, "methods'_agreement_beyond_0.05_eV": {"on_each_member's_sign": {"agree": 6, "disagree": 0}, "on_each_pair's_order": {"agree": 13, "disagree": 0, "too_close_to_tell": 2}}}, "top_over_the_element_eV": {"count": 6, "mean": {"r²SCAN": 1.74, "PBEsol": 1.79, "RPBE": 1.73}, "r²SCAN's_range": [0.87, 3.27], "r²SCAN's_standard_error": 0.38, "methods'_agreement_beyond_0.05_eV": {"on_each_member's_sign": {"agree": 6, "disagree": 0}, "on_each_pair's_order": {"agree": 14, "disagree": 0, "too_close_to_tell": 1}}}}, "voids": [{"cell": 1, "solution_energy_eV": {"r²SCAN": 0.1, "PBEsol": 0.15, "RPBE": 0.22}, "barrier_eV": {"r²SCAN": 0.99, "PBEsol": 1.16, "RPBE": 1.0}, "top_over_the_element_eV": {"r²SCAN": 1.09, "PBEsol": 1.31, "RPBE": 1.22}, "end_over_start_eV": {"r²SCAN": 0.43, "PBEsol": 0.54, "RPBE": 0.4}, "log10_of_the_hop's_rate_per_s": {"100 °C": {"r²SCAN": -0.5, "PBEsol": -2.8, "RPBE": -0.5, "spread": 2.3}, "400 °C": {"r²SCAN": 5.7, "PBEsol": 4.4, "RPBE": 5.7, "spread": 1.3}}, "in_r²SCAN": {"start's_distance_from_the_void_Å": 1.0, "at_the_start": {"neighbours": {"B": {"count": 1, "shortest_Å": 2.2, "mean_Å": 2.2}, "Ru": {"count": 9, "shortest_Å": 2.41, "mean_Å": 2.65}}, "charge_e": 0.4, "volume_Å³": 11.2, "moment_μB": 0.0, "atoms_near": "B 1.64 0.81 1.22; Ru 0.91 0.12 -2.23; Ru -0.78 -1.69 1.56; Ru -1.40 -1.33 -1.62; Ru -0.71 1.27 2.07; Ru 0.86 2.38 -0.17; Ru -2.69 0.19 0.23; Ru -1.39 1.58 -1.85; Ru 1.25 -2.58 -0.60; Ru 2.82 -0.91 0.55; Ru 1.33 -0.38 2.95; B 2.36 1.98 -1.61; B 2.24 -1.56 -2.20; B -2.95 0.06 -1.96; Ru -2.30 2.68 0.48; B -0.33 -3.53 0.55"}, "host_atoms_displaced_over_1_Å_at_the_start": {"B": 1, "Ru": 1}, "rise_in_the_cell's_pressure_on_insertion_GPa": 3.42, "estimated_change_at_a_relaxed_volume_eV": {"solution_energy": -0.14, "barrier": -0.08}, "at_the_top": {"neighbours": {"Ru": {"count": 8, "shortest_Å": 2.36, "mean_Å": 2.53}}, "charge_e": 0.46, "volume_Å³": 10.7, "moment_μB": 0.0, "atoms_near": "Ru 1.76 -1.16 -1.08; Ru -1.04 -0.14 -2.14; Ru 1.94 1.33 0.48; Ru -1.61 1.42 1.13; Ru -1.98 -1.18 0.75; Ru 0.25 0.15 2.47; B 2.20 -0.52 1.45; Ru -0.46 -2.63 -0.89; Ru 0.07 2.89 -0.54; Ru 0.86 -2.61 1.51; B 0.80 -0.73 -2.97; B -1.80 -0.46 2.77; B 2.08 2.08 -1.67; B 3.19 0.75 -1.06; Ru -3.43 0.64 -0.47; B -1.95 -1.96 -2.24; Ru 0.46 2.83 2.14"}, "moving_most_across_the_top": "the guest", "at_the_end": {"neighbours": {"Ru": {"count": 9, "shortest_Å": 2.37, "mean_Å": 2.65}}, "charge_e": 0.55, "volume_Å³": 11.0, "moment_μB": 0.0}, "jump_Å": 2.15, "neighbours_left_behind": 4, "other_atoms_that_moved_over_1_Å": ["B 2.2", "Ru 1.5", "B 1.3", "Ru 1.1", "Ru 1.0"], "band": [[0.0, 0.0], [0.3, 0.21], [0.5, 0.3], [0.7, 0.43], [1.0, 0.7], [1.6, 1.02], [2.0, 0.88], [2.1, 0.9], [2.1, 0.75], [2.2, 0.56], [2.1, 0.44]], "other_bands'_tops_eV": ["1.03", "1.03", "1.03", "2.06 (unfinished)", "2.15 (unfinished)"], "moved_with_spin": false, "rise_in_the_cell's_pressure_from_start_to_top_GPa": 0.85}}, {"cell": 1, "solution_energy_eV": {"r²SCAN": 0.49, "PBEsol": 0.52, "RPBE": 0.63}, "barrier_eV": {"r²SCAN": 1.4, "PBEsol": 1.44, "RPBE": 1.26}, "top_over_the_element_eV": {"r²SCAN": 1.9, "PBEsol": 1.95, "RPBE": 1.89}, "end_over_start_eV": {"r²SCAN": 1.19, "PBEsol": 1.21, "RPBE": 1.08}, "log10_of_the_hop's_rate_per_s": {"100 °C": {"r²SCAN": -6.1, "PBEsol": -6.5, "RPBE": -4.1, "spread": 2.4}, "400 °C": {"r²SCAN": 2.6, "PBEsol": 2.4, "RPBE": 3.7, "spread": 1.3}}, "in_r²SCAN": {"start's_distance_from_the_void_Å": 0.4, "at_the_start": {"neighbours": {"Ru": {"count": 9, "shortest_Å": 2.31, "mean_Å": 2.6}}, "charge_e": 0.43, "volume_Å³": 10.8, "moment_μB": 0.0, "atoms_near": "Ru -0.74 1.32 1.75; Ru 0.85 -2.15 -0.34; Ru 0.45 0.05 -2.36; Ru 2.18 1.15 0.39; Ru -1.82 1.58 -0.76; Ru -2.21 -1.38 -0.28; Ru -0.53 -1.68 2.01; B -0.69 -1.87 -2.11; Ru 1.93 -0.78 2.07; B -2.32 -0.66 1.76; Ru 0.40 3.03 -0.18; B 2.05 -1.25 -1.96; B 1.42 1.59 2.39; B -1.08 1.82 -2.75; Ru -2.06 -0.22 -2.86; B 2.26 2.38 -1.31; B -3.32 0.02 -1.37"}, "host_atoms_displaced_over_1_Å_at_the_start": {}, "rise_in_the_cell's_pressure_on_insertion_GPa": 3.65, "estimated_change_at_a_relaxed_volume_eV": {"solution_energy": -0.16, "barrier": -0.09}, "at_the_top": {"neighbours": {"B": {"count": 1, "shortest_Å": 2.42, "mean_Å": 2.42}, "Ru": {"count": 8, "shortest_Å": 2.39, "mean_Å": 2.68}}, "charge_e": 0.55, "volume_Å³": 11.6, "moment_μB": 0.0, "atoms_near": "Ru 0.80 0.02 2.26; B 0.16 0.75 -2.29; Ru -1.78 0.81 -1.44; Ru 1.70 -1.05 -1.64; Ru 1.69 1.94 0.32; B -0.93 -1.46 1.99; Ru -0.96 -2.48 0.13; Ru -0.73 -1.37 -2.37; Ru -2.68 -0.37 0.86; B -2.34 -1.22 -1.18; Ru -1.42 1.83 2.06; B 0.75 2.17 2.20; Ru 3.09 -0.22 0.82; Ru 0.10 2.88 -1.59; B 0.62 -2.93 -1.56; Ru -2.30 2.65 -0.06; Ru 1.99 -2.92 0.29"}, "moving_most_across_the_top": "the guest", "at_the_end": {"neighbours": {"B": {"count": 1, "shortest_Å": 2.43, "mean_Å": 2.43}, "Ru": {"count": 10, "shortest_Å": 2.39, "mean_Å": 2.71}}, "charge_e": 0.53, "volume_Å³": 10.9, "moment_μB": 0.0}, "jump_Å": 2.23, "neighbours_left_behind": 4, "other_atoms_that_moved_over_1_Å": ["Ru 2.0"], "band": [[0.0, 0.0], [0.1, 0.05], [0.3, 0.16], [0.5, 0.32], [0.8, 0.78], [1.0, 1.06], [1.3, 1.29], [1.5, 1.43], [1.8, 1.45], [2.0, 1.37], [2.2, 1.27]], "other_bands'_tops_eV": ["1.58 (unfinished)", "1.88 (unfinished)", "1.97 (unfinished)", "2.15 (unfinished)"], "moved_with_spin": false, "rise_in_the_cell's_pressure_from_start_to_top_GPa": 0.92}}, {"cell": 2, "took_the_site_of_a_host_atom": "B", "solution_energy_eV": {"r²SCAN": 0.12, "PBEsol": 0.28, "RPBE": 0.17}, "barrier_eV": {"r²SCAN": 3.15, "PBEsol": 3.09, "RPBE": 2.91}, "top_over_the_element_eV": {"r²SCAN": 3.27, "PBEsol": 3.37, "RPBE": 3.07}, "end_over_start_eV": {"r²SCAN": 2.57, "PBEsol": 2.63, "RPBE": 2.43}, "log10_of_the_hop's_rate_per_s": {"100 °C": {"r²SCAN": -29.7, "PBEsol": -28.8, "RPBE": -26.4, "spread": 3.3}, "400 °C": {"r²SCAN": -10.4, "PBEsol": -10.0, "RPBE": -8.6, "spread": 1.8}}, "in_r²SCAN": {"start's_distance_from_the_void_Å": 3.4, "at_the_start": {"neighbours": {"B": {"count": 1, "shortest_Å": 2.49, "mean_Å": 2.49}, "Ru": {"count": 10, "shortest_Å": 2.5, "mean_Å": 2.63}}, "charge_e": 0.47, "volume_Å³": 10.9, "moment_μB": 0.0, "atoms_near": "B 2.33 0.18 -0.85; Ru -2.22 -0.28 1.11; Ru 1.02 -0.57 -2.21; Ru -0.06 -0.15 2.52; Ru -1.62 1.76 -0.84; Ru 1.92 -1.68 0.28; Ru -1.71 -1.14 -1.60; Ru 1.25 2.07 -1.09; Ru 2.28 1.00 1.20; Ru -0.05 2.55 1.26; Ru -0.62 -2.76 0.27; B 2.08 -0.87 2.48; B 0.56 1.69 3.01; B -0.36 3.47 -0.65"}, "host_atoms_displaced_over_1_Å_at_the_start": {"B": 2}, "rise_in_the_cell's_pressure_on_insertion_GPa": 3.81, "estimated_change_at_a_relaxed_volume_eV": {"solution_energy": -0.18, "barrier": -0.15}, "at_the_top": {"neighbours": {"B": {"count": 2, "shortest_Å": 2.22, "mean_Å": 2.25}, "Ru": {"count": 8, "shortest_Å": 2.46, "mean_Å": 2.68}}, "charge_e": 0.67, "volume_Å³": 10.9, "moment_μB": 0.0, "atoms_near": "B 1.33 -0.67 -1.64; B -0.83 0.78 1.97; Ru -1.07 2.19 0.35; Ru 0.36 1.55 -1.91; Ru -1.33 -1.27 1.67; Ru 0.55 -2.42 -0.47; Ru 2.35 -0.89 0.54; B 0.80 -1.87 1.73; Ru -0.50 -1.09 -2.60; Ru -2.33 0.74 -1.67; Ru 1.03 -0.10 2.89; Ru 1.52 2.92 0.12; Ru 2.85 0.81 -1.46; Ru -2.99 0.99 1.63"}, "moving_most_across_the_top": "the guest", "at_the_end": {"neighbours": {"B": {"count": 2, "shortest_Å": 2.29, "mean_Å": 2.3}, "Ru": {"count": 10, "shortest_Å": 2.44, "mean_Å": 2.7}}, "charge_e": 0.63, "volume_Å³": 10.6, "moment_μB": 0.0}, "jump_Å": 2.73, "neighbours_left_behind": 5, "other_atoms_that_moved_over_1_Å": ["Ru 2.0", "B 1.5", "Ru 1.3", "B 1.2", "B 1.1"], "band": [[0.0, 0.0], [0.1, 0.05], [0.0, 0.0], [0.0, -0.01], [0.0, 0.84], [0.1, 2.01], [0.1, 2.34], [0.6, 2.72], [1.7, 2.95], [2.7, 2.69], [2.7, 2.6]], "other_bands'_tops_eV": ["2.95", "3.36 (unfinished)", "3.40 (unfinished)"], "moved_with_spin": false, "rise_in_the_cell's_pressure_from_start_to_top_GPa": 1.33}}, {"cell": 2, "took_the_site_of_a_host_atom": "Ru", "solution_energy_eV": {"r²SCAN": 0.31, "PBEsol": 0.3, "RPBE": 0.37}, "barrier_eV": {"r²SCAN": 1.93, "PBEsol": 2.07, "RPBE": 1.95}, "top_over_the_element_eV": {"r²SCAN": 2.25, "PBEsol": 2.38, "RPBE": 2.32}, "end_over_start_eV": {"r²SCAN": -0.16, "PBEsol": -0.14, "RPBE": -0.08}, "log10_of_the_hop's_rate_per_s": {"100 °C": {"r²SCAN": -13.2, "PBEsol": -15.1, "RPBE": -13.5, "spread": 1.9}, "400 °C": {"r²SCAN": -1.3, "PBEsol": -2.4, "RPBE": -1.5, "spread": 1.1}}, "in_r²SCAN": {"start's_distance_from_the_void_Å": 2.1, "at_the_start": {"neighbours": {"Ru": {"count": 10, "shortest_Å": 2.46, "mean_Å": 2.74}}, "charge_e": 0.47, "volume_Å³": 11.9, "moment_μB": 0.0, "atoms_near": "Ru 0.20 -1.92 -1.53; Ru 1.05 0.60 2.15; Ru -1.95 1.55 0.26; Ru -1.89 -1.68 0.61; Ru 2.05 0.16 -1.61; B 0.44 1.11 -2.39; Ru 0.70 2.62 0.40; Ru -1.57 0.38 -2.42; Ru 0.32 -2.04 2.17; Ru -1.62 0.03 2.56; Ru 2.98 -0.19 0.75; Ru -0.62 2.82 -1.81; B -3.29 0.08 1.10; B 2.39 -2.24 1.29; B -0.97 -3.36 -0.54"}, "host_atoms_displaced_over_1_Å_at_the_start": {"B": 2, "Ru": 2}, "rise_in_the_cell's_pressure_on_insertion_GPa": 3.69, "estimated_change_at_a_relaxed_volume_eV": {"solution_energy": -0.16, "barrier": -0.11}, "at_the_top": {"neighbours": {"B": {"count": 1, "shortest_Å": 2.38, "mean_Å": 2.38}, "Ru": {"count": 7, "shortest_Å": 2.36, "mean_Å": 2.54}}, "charge_e": 0.46, "volume_Å³": 11.1, "moment_μB": 0.0, "atoms_near": "Ru -1.77 1.20 1.01; Ru 1.50 1.00 -1.56; B -1.71 -1.47 -0.78; Ru 1.84 -1.39 0.60; Ru -1.76 0.47 -1.65; Ru 0.86 0.36 2.32; B -0.28 -2.50 -0.36; Ru -0.86 -1.84 1.55; B -0.04 0.63 -2.95; Ru -0.36 -1.86 -2.49; B 1.67 2.83 -0.22; B 3.04 0.15 1.27; Ru -3.21 -1.16 0.65; Ru -0.27 3.48 0.25"}, "moving_most_across_the_top": "the guest", "at_the_end": {"neighbours": {"B": {"count": 1, "shortest_Å": 2.4, "mean_Å": 2.4}, "Ru": {"count": 8, "shortest_Å": 2.37, "mean_Å": 2.61}}, "charge_e": 0.6, "volume_Å³": 10.8, "moment_μB": 0.0}, "jump_Å": 4.37, "neighbours_left_behind": 9, "other_atoms_that_moved_over_1_Å": ["B 3.1", "B 2.7", "B 2.0", "Ru 1.4", "B 1.2", "B 1.2", "B 1.1", "Ru 1.1", "Ru 1.1", "Ru 1.1", "Ru 1.0"], "band": [[0.0, 0.0], [0.8, 1.14], [1.1, 1.03], [1.2, 1.02], [1.4, 1.23], [2.5, 2.0], [3.3, 1.31], [3.4, 1.26], [3.6, 1.09], [3.9, 0.57], [4.4, -0.01]], "other_bands'_tops_eV": ["2.43", "2.78 (unfinished)", "2.79 (unfinished)", "3.09 (unfinished)"], "moved_with_spin": false, "rise_in_the_cell's_pressure_from_start_to_top_GPa": 1.09}}, {"cell": 3, "took_the_site_of_a_host_atom": "B", "solution_energy_eV": {"r²SCAN": 0.04, "PBEsol": 0.18, "RPBE": 0.08}, "barrier_eV": {"r²SCAN": 1.0, "PBEsol": 0.79, "RPBE": 0.98}, "top_over_the_element_eV": {"r²SCAN": 1.04, "PBEsol": 0.97, "RPBE": 1.05}, "end_over_start_eV": {"r²SCAN": 0.03, "PBEsol": 0.04, "RPBE": 0.12}, "log10_of_the_hop's_rate_per_s": {"100 °C": {"r²SCAN": -0.6, "PBEsol": 2.2, "RPBE": -0.3, "spread": 2.8}, "400 °C": {"r²SCAN": 5.7, "PBEsol": 7.2, "RPBE": 5.8, "spread": 1.5}}, "in_r²SCAN": {"start's_distance_from_the_void_Å": 1.6, "at_the_start": {"neighbours": {"B": {"count": 2, "shortest_Å": 2.25, "mean_Å": 2.26}, "Ru": {"count": 7, "shortest_Å": 2.41, "mean_Å": 2.6}}, "charge_e": 0.65, "volume_Å³": 10.7, "moment_μB": 0.0, "atoms_near": "B -1.29 -0.49 1.77; B 2.11 -0.39 -0.78; Ru 0.47 -0.14 -2.36; Ru 0.82 0.29 2.28; Ru -2.13 -1.32 0.17; Ru -2.00 1.03 -1.28; Ru -1.39 1.65 1.65; Ru 1.17 2.39 0.55; Ru 1.99 -1.79 0.80; B -0.83 2.70 -0.25; B -0.98 -2.98 -0.05; Ru -0.16 -2.37 2.14; Ru 3.20 0.68 0.83; Ru 2.50 1.59 -1.64; Ru -0.02 2.58 -2.22; Ru -1.97 -1.21 -2.63"}, "host_atoms_displaced_over_1_Å_at_the_start": {"B": 1}, "rise_in_the_cell's_pressure_on_insertion_GPa": 3.77, "estimated_change_at_a_relaxed_volume_eV": {"solution_energy": -0.2, "barrier": 0.04}, "at_the_top": {"neighbours": {"B": {"count": 2, "shortest_Å": 2.12, "mean_Å": 2.23}, "Ru": {"count": 9, "shortest_Å": 2.38, "mean_Å": 2.72}}, "charge_e": 0.65, "volume_Å³": 10.5, "moment_μB": 0.0, "atoms_near": "B 0.60 2.03 0.16; B -1.73 -1.42 0.65; Ru -0.86 -1.81 -1.30; Ru 1.44 -0.60 1.89; Ru -0.41 1.77 -1.77; B -1.14 2.22 0.52; Ru 1.95 -0.94 -1.49; Ru 0.01 1.42 2.25; Ru -2.51 0.51 1.05; Ru -0.11 -2.74 1.03; Ru -2.50 0.23 -1.76; Ru -0.97 -0.95 2.79; B 2.77 1.22 -1.00; B 1.10 -2.81 -1.17; Ru -0.17 -0.53 -3.37; Ru 2.51 2.06 1.37"}, "moving_most_across_the_top": "the guest", "at_the_end": {"neighbours": {"B": {"count": 3, "shortest_Å": 2.25, "mean_Å": 2.34}, "Ru": {"count": 8, "shortest_Å": 2.44, "mean_Å": 2.63}}, "charge_e": 0.67, "volume_Å³": 10.2, "moment_μB": 0.0}, "jump_Å": 2.85, "neighbours_left_behind": 6, "other_atoms_that_moved_over_1_Å": ["B 2.1", "Ru 1.6", "B 1.1"], "band": [[0.0, 0.0], [0.9, 0.18], [1.3, 0.33], [1.5, 0.7], [1.7, 0.5], [1.6, 0.46], [1.6, 0.45], [1.8, 0.93], [2.5, 0.76], [2.8, 0.3], [2.9, 0.04]], "other_bands'_tops_eV": ["1.33 (unfinished)", "1.41 (unfinished)", "1.75 (unfinished)", "1.92 (unfinished)"], "proposed_paths_that_gave_no_band": 1, "moved_with_spin": false, "rise_in_the_cell's_pressure_from_start_to_top_GPa": -0.38}}, {"cell": 3, "doubts": ["Some of these results are doubtful; see the notes after them."], "solution_energy_eV": {"r²SCAN": -0.44, "PBEsol": -0.41, "RPBE": -0.27}, "barrier_eV": {"r²SCAN": 1.31, "PBEsol": 1.17, "RPBE": 1.09}, "top_over_the_element_eV": {"r²SCAN": 0.87, "PBEsol": 0.77, "RPBE": 0.82}, "end_over_start_eV": {"r²SCAN": 1.25, "PBEsol": 1.15, "RPBE": 1.02}, "log10_of_the_hop's_rate_per_s": {"100 °C": {"r²SCAN": -4.8, "PBEsol": -3.0, "RPBE": -1.9, "spread": 2.9}, "400 °C": {"r²SCAN": 3.3, "PBEsol": 4.4, "RPBE": 5.0, "spread": 1.7}}, "in_r²SCAN": {"start's_distance_from_the_void_Å": 0.4, "at_the_start": {"neighbours": {"Ru": {"count": 10, "shortest_Å": 2.38, "mean_Å": 2.62}}, "charge_e": 0.48, "volume_Å³": 10.4, "moment_μB": 0.0, "atoms_near": "Ru -1.83 1.05 1.10; Ru -1.17 -1.23 -1.72; Ru 1.45 1.96 -0.35; Ru 1.56 -1.11 -1.64; B -2.08 -1.17 0.94; Ru 0.36 -2.52 0.38; Ru 2.12 -0.61 1.34; Ru 0.69 1.34 2.23; Ru -0.51 -1.06 2.48; Ru 0.13 1.01 -2.57; B -0.25 2.69 0.98; Ru -1.25 2.65 -0.99; B 2.38 0.97 -2.22; B 1.22 -2.45 2.27; B 0.09 -2.74 -2.28"}, "host_atoms_displaced_over_1_Å_at_the_start": {}, "rise_in_the_cell's_pressure_on_insertion_GPa": 3.19, "estimated_change_at_a_relaxed_volume_eV": {"solution_energy": -0.15, "barrier": -0.02}, "at_the_top": {"neighbours": {"B": {"count": 2, "shortest_Å": 2.22, "mean_Å": 2.26}, "Ru": {"count": 9, "shortest_Å": 2.58, "mean_Å": 2.76}}, "charge_e": 0.65, "volume_Å³": 11.5, "moment_μB": 0.0, "atoms_near": "B -0.15 -2.20 -0.28; B 1.38 1.83 0.01; Ru 0.32 1.74 -1.88; Ru -2.25 -1.29 -0.09; Ru 2.21 0.48 1.35; Ru -2.07 0.87 1.43; Ru 0.97 -1.96 1.61; Ru -0.04 0.15 2.82; Ru -1.72 0.02 -2.26; B -0.73 2.43 1.44; Ru 0.42 -1.79 -2.36; Ru -1.88 2.22 -0.76; Ru 2.88 0.93 -1.29; Ru -1.67 -2.25 2.23"}, "moving_most_across_the_top": "B, 4.1 Å from the guest", "at_the_end": {"neighbours": {"B": {"count": 2, "shortest_Å": 2.25, "mean_Å": 2.28}, "Ru": {"count": 9, "shortest_Å": 2.56, "mean_Å": 2.77}}, "charge_e": 0.65, "volume_Å³": 11.6, "moment_μB": 0.0}, "jump_Å": 1.99, "neighbours_left_behind": 5, "other_atoms_that_moved_over_1_Å": ["Ru 2.3", "B 1.3"], "band": [[0.0, 0.0], [0.1, 0.16], [0.2, 0.45], [0.4, 0.69], [0.6, 0.93], [0.6, 1.13], [0.7, 1.2], [1.2, 1.11], [1.6, 1.06], [1.9, 1.22], [2.0, 1.14]], "other_bands'_tops_eV": ["1.59 (unfinished)", "1.85 (unfinished)", "1.93 (unfinished)", "2.11 (unfinished)", "2.30 (unfinished)"], "moved_with_spin": false, "rise_in_the_cell's_pressure_from_start_to_top_GPa": 0.18}, "notes_on_the_results": {"doubts": ["The motion across the top is chiefly that of other atoms, so the barrier of the hopping atom's own step may differ."]}}], "run_times": ["a search for paths on the learned potential PET-MAD-S 1.6 (109 atoms): 5,845 s on 16 vCPUs (AMD EPYC).", "r²SCAN relaxations and elastic bands in our DFT code, for a guest in a void, 14 runs (108 to 109 atoms): 32 to 225 s each on one H100.", "searches for saddles and their ends with a learned potential, and not DFT, 7 runs (109 atoms): 72 to 234 s each on one shared H100.", "searches for lower electronic states, and single points in r²SCAN, PBEsol and RPBE, in our DFT code, 8 runs (108 to 109 atoms): 31 to 100 s each on one H100.", "a search for paths on the learned potential PET-MAD-S 1.6 (109 atoms): 1,523 s on 4 vCPUs (Intel Xeon).", "r²SCAN relaxation of an element's crystal in our DFT code (4 atoms): 23 s on 8 vCPUs (AMD EPYC).", "PBEsol relaxation of an element's crystal in our DFT code (4 atoms): 18 s on 8 vCPUs (AMD EPYC).", "RPBE relaxation of an element's crystal in our DFT code (4 atoms): 18 s on 8 vCPUs (AMD EPYC).", "searches for lower electronic states, and single points in r²SCAN, PBEsol and RPBE, in our DFT code, 2 runs (108 atoms): 33 to 41 s each on one H200."]}